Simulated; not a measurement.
{"formula": "BaMn4Sb12", "space_group": "Im-3", "property": "Mössbauer parameters", "of": {"nucleus": "121Sb"}, "method": {"name": "r²SCAN+rVV10", "program": "dft", "known_error": "In our tests its isomer shifts missed 16 measured ones by 0.5 mm/s on average, and its quadrupole couplings missed 83 measured ones of various elements, three of them Sb's, by 10% in the median."}, "notes": ["The parameters are for atoms at rest. Velocities are for the γ ray of 37.13 keV. The coupling is eQVzz, for the ground level's tabulated quadrupole moment Q of −543 mb (Stone, IAEA, INDC(NDS)-0833, 2021).", "The hyperfine field rests on the calculated magnetic order, leaves out its orbital and dipolar parts, and isn't given as a value. At Sb in Pd₂MnSb it was 15% too large (Phys. Rev. C 13, OSTI 7362589).", "The isomer shift is against InSb, from the density at the nucleus by a straight line that is fitted to the measured shifts of 16 sites. In our tests that line put InSb itself at +0.47 mm/s, and not at zero. How well it ranks similar crystals hasn't been tested.", "Spin–orbit coupling is left out, which can move the gradients at and beside Sb. In our tests it moved some heavy elements' by next to nothing, and Bi's in Bi₂Se₃ by over half.", "The gradients are those of the magnetic state, whose order, uneven filling of the orbitals or slight distortion can give a site a gradient or an asymmetry that the structure's symmetry forbids.", "A range runs over a site's atoms, which the magnetic state makes differ.", "The remaining notes are on the crystal's structure and ground state.", "r²SCAN+rVV10 can give a metal moments that are too large, or that the real one lacks, and can choose the wrong order."], "caution": "The crystal's structure or ground state is in some doubt; see the notes after the results.", "values": {"sites": {"Sb": {"isomer_shift_mm_per_s": {"from": -1.32, "to": -0.94}, "quadrupole_coupling_mm_per_s": {"from": 6.95, "to": 8.7}, "Vzz_1e21_V_per_m2": {"from": -19.9, "to": -15.8}, "asymmetry": {"from": 0.35, "to": 0.62}, "Vzz_axis": "along ⟨100⟩", "contact_hyperfine_field_T": null}}}, "structure": {"cell": {"a": 9.592}, "sites": [["Ba", "2a", 0, 0, 0], ["Mn", "8c", 0.25, 0.25, 0.25], ["Sb", "24g", 0, 0.1521, 0.3443]], "relaxed_in": "r²SCAN+rVV10", "starting_structure": "a guess, made by putting other elements into another crystal's structure, and relaxing or resizing it with learned potentials"}, "ground_state": {"method": "r²SCAN+rVV10", "program": "dft", "energy_above_hull_meV_per_atom": 55, "magnetic_order": "antiferromagnetic"}, "notes_on_the_results": {"notes": ["At Sb the calculation gives a contact hyperfine field of size 0.0 to 38.0 T.", "By Löwdin's projections, Sb's valence shell holds 1.74 s and 3.43 p electrons, of which the p orbital along the axis of Vzz holds 1.31 electrons, and the two across it 1.06 each on average. These counts move charge from anions to cations, so they compare only between sites with like neighbours, and to about 0.03 electron. In our tests such counts followed large changes of a gradient, but not always those of about 10%. In a few test crystals an s electron was worth about −19 mm/s of shift, and a p electron +1.", "The remaining notes are on the crystal's structure and ground state.", "In its magnetic order, a distortion strains the crystal by up to 0.6% and shifts atoms by up to 0.02 Å, which is averaged out in the structure that is given."]}, "run_times": {"this_property": ["r²SCAN+rVV10 single point with electric field gradients, 2 runs (34 atoms, spin-polarised): 46 s (54 k-points) and 3.4 min (128 k-points) on 16 vCPUs.", "r²SCAN+rVV10 single point (34 atoms, 108 k-points, spin-polarised): 3.1 min on 16 vCPUs (AMD EPYC).", "Together these used 2.0 vCPU-hours."]}}